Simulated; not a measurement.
{"material": "amorphous SiO₂/largely crystalline HfO₂ with an oxide layer of 75% Ta and 25% Ca", "family": "dipole layers between amorphous silica and largely crystalline hafnia", "design": {"dopant": "Ca", "codopant": "Ta", "share": 75}, "added_cations_1e14_per_cm2": {"Ca": 1.81, "Ta": 5.44}, "method": "Learned potentials made this structure. NEP89 quenched the two films, and PET-MAD relaxed them, and then, with every mass set to 25 u, melted the middle of the stack at 5000 K, held it at 3200 K for 4.5 ps, cooled it to 1400 K in 9 ps and then to 100 K, and relaxed it. r²SCAN at 500 eV (PAW, Γ point, dipole correction) then relaxed it for up to 12 steps, towards 0.12 eV/Å. Atoms tagged 0 stayed where the potentials put them, and those tagged 2 moved as one body. The undoped stacks' and crystalline oxides' values were calculated beforehand in the DFT code, with the same PAW files. A threshold shift is the vacuum step of a blank, which is the same stack with a layer of HfO₂, less this stack's.", "check_against_measurements": "This method missed its check: for six elements, differences between mean shifts were 0.32 V off, where 0.25 was allowed and predicting no change gives 0.44. That supports a large change's direction, and not its size. The other quantities are unchecked. No measured shift was compared for Ca.", "limits": "There is no silicon channel, gate metal or fixed charge, and the layer was put at the interface by hand. The potentials have no explicit long-range electrostatics. PET-MAD's energies favour large dipoles more than r²SCAN's do, so it probably exaggerates differences between layers. The slab's free faces can set its gap. The melt's height is fixed by an assumed volume for each oxide, which the added thickness mostly repeats.", "note": "This is one small glass. Its step scatters from glass to glass by 0.6 to 1.2 V, depending on the layer, so only the mean of many is a prediction. A state's shares are as the DFT code divides it among the atoms, and another division would give other shares.", "zero_of_the_shifts": "The blank only adds HfO₂ to HfO₂, which should shift nothing, yet its vacuum step lies 0.26 ± 0.05 V from that of the stack with no layer, for an unknown cause. So the zero of these shifts is unsure by about that much, and those from the blank were mostly more negative than the measured ones.", "threshold_shift_of_all_cells_V": {"mean": -0.268, "standard_error": 0.07, "cells": 128, "mean_from_the_stack_with_no_layer": -0.003}, "r2SCAN": {"vacuum_step_hafnia_less_silica_eV": -0.485, "slab_gap_eV": 3.998, "highest_filled_state_shares": {"Si": 0.0, "O": 0.94, "Hf": 0.05, "Ca": 0.0, "Ta": 0.01}, "lowest_empty_state_shares": {"Si": 0.0, "O": 0.39, "Hf": 0.11, "Ca": 0.01, "Ta": 0.49}, "threshold_shift_V": -0.988, "largest_force_left_eV_per_angstrom": 0.1, "dopants": {"Ca": {"effective_coordination_number": 2.9, "oxygen_bond_angstrom": 2.208, "share_of_its_oxygens_on_Si": 0.5, "share_of_its_oxygens_on_Hf": 0.17}, "Ta": {"effective_coordination_number": 4.62, "oxygen_bond_angstrom": 1.914, "share_of_its_oxygens_on_Si": 0.04, "share_of_its_oxygens_on_Hf": 0.8}}, "Si_O_Si_bridges": 46, "oxygens_on_one_Si": 4, "O_O_bonds": 0}, "structure_from_the_learned_potentials": {"cell_angstrom": [10.5, 10.5, 30.0], "elements": "Si Si O O O O O Si O O Si O O O Si O O O Si O O Si Si O O O O Si O O O O Si O Si O Si O Si O O O O O Si O Si Si Si O O Si Si O O O O O O Si O O O O O Si O Si Si O Si O O O O Hf O Hf Hf Hf O O O O O O Hf Hf Hf O O O Hf Hf Hf O O O O O Hf O O O O Hf Hf O O Hf O Hf O O O Hf Hf O O O Hf Hf O O Hf O Hf Hf O Hf O Hf O O O O O O O O O O O O O O Ca Ta O Ta Ta Ta O O O Ta O O O O Ta O O O O O Ca O O", "tags": "0001110101000000110010010001101100011110110111111000000001011011000101102221221221121121121221121121222211112222121212121211112221221111111122221111111111111111111111111", "positions_angstrom": [[7.484, 8.54, 6.433], [7.099, 0.85, 6.422], [1.597, 6.34, 6.091], [5.661, 0.586, 12.321], [5.521, 4.801, 12.288], [8.31, 0.406, 11.752], [4.735, 9.194, 9.1], [1.8, 10.01, 11.549], [6.748, 2.186, 5.556], [0.914, 0.639, 10.808], [2.865, 2.581, 6.558], [6.34, 3.605, 7.666], [8.898, 7.745, 6.48], [1.711, 3.65, 6.122], [1.023, 4.974, 6.733], [5.766, 0.5, 7.322], [2.804, 4.937, 12.397], [8.19, 4.79, 12.154], [5.43, 6.338, 6.197], [4.28, 2.982, 5.918], [6.865, 2.647, 11.371], [6.027, 9.98, 8.572], [9.657, 0.68, 8.252], [10.014, 2.884, 11.622], [5.428, 6.012, 7.812], [2.886, 7.628, 8.048], [1.308, 4.886, 8.335], [4.076, 4.115, 11.939], [1.501, 6.412, 10.655], [9.919, 5.189, 6.541], [6.78, 0.122, 9.807], [0.217, 5.323, 12.648], [6.574, 5.019, 8.449], [10.076, 2.051, 9.046], [5.82, 3.424, 6.125], [1.733, 2.99, 10.34], [7.138, 1.353, 12.396], [4.005, 2.647, 12.629], [1.631, 6.049, 12.274], [6.456, 7.503, 5.767], [3.943, 1.394, 10.332], [9.883, 5.005, 10.163], [7.07, 8.876, 7.982], [0.836, 9.415, 12.685], [6.831, 4.228, 11.502], [6.601, 5.006, 10.053], [9.718, 4.488, 11.694], [4.221, 1.17, 11.94], [8.123, 9.898, 10.488], [3.097, 2.569, 8.158], [2.08, 8.963, 5.962], [1.762, 10.338, 6.792], [2.645, 7.499, 6.443], [8.332, 1.097, 7.442], [2.472, 10.2, 8.236], [7.482, 9.965, 5.622], [10.321, 6.966, 8.492], [2.482, 8.974, 10.456], [4.007, 6.961, 5.754], [0.566, 5.851, 9.445], [3.03, 0.184, 12.399], [2.395, 1.121, 6.038], [9.32, 10.063, 9.371], [4.066, 3.973, 10.3], [0.201, 0.15, 7.122], [9.241, 6.435, 7.37], [7.943, 5.784, 8.062], [0.378, 2.115, 10.471], [3.154, 8.936, 8.97], [7.841, 8.397, 10.873], [3.2, 2.714, 9.727], [5.884, 4.93, 5.469], [5.566, 4.221, 22.514], [5.569, 7.722, 22.508], [8.094, 0.728, 22.708], [7.996, 9.471, 19.121], [8.091, 7.726, 22.705], [4.31, 0.721, 24.092], [2.716, 2.584, 19.336], [9.56, 4.224, 24.103], [2.84, 7.718, 22.698], [4.71, 3.307, 16.075], [3.65, 7.375, 19.529], [0.319, 0.734, 22.51], [2.395, 2.572, 17.152], [9.405, 9.482, 20.66], [4.311, 4.219, 24.097], [2.415, 5.862, 18.979], [1.193, 9.345, 14.622], [5.6, 2.473, 24.471], [1.234, 4.14, 18.995], [0.316, 4.221, 22.52], [9.56, 7.724, 24.092], [10.396, 7.599, 20.481], [5.384, 7.885, 20.366], [3.16, 2.467, 24.526], [4.258, 9.754, 20.249], [6.809, 2.542, 20.909], [0.352, 9.476, 24.454], [2.51, 5.735, 17.005], [1.728, 9.472, 22.987], [0.318, 7.72, 22.51], [2.844, 0.724, 22.701], [3.161, 9.469, 24.512], [6.168, 5.997, 20.711], [0.28, 0.55, 20.38], [5.539, 4.088, 20.372], [0.518, 0.724, 15.146], [8.41, 5.979, 24.525], [9.563, 0.725, 24.095], [5.571, 0.731, 22.512], [1.724, 2.471, 23.0], [1.282, 3.66, 15.047], [5.6, 9.472, 24.459], [1.382, 2.449, 20.91], [6.976, 5.974, 22.997], [3.066, 4.424, 15.743], [8.092, 4.225, 22.717], [1.43, 5.985, 20.824], [3.162, 5.974, 24.523], [2.714, 9.28, 18.925], [6.979, 9.476, 22.995], [9.4, 5.967, 20.855], [5.543, 7.989, 15.315], [5.505, 0.866, 20.364], [3.845, 4.462, 19.272], [4.309, 7.719, 24.087], [1.724, 5.969, 22.999], [8.413, 9.475, 24.523], [10.334, 4.252, 20.437], [0.35, 5.976, 24.471], [6.976, 2.475, 23.002], [9.479, 2.128, 20.008], [10.16, 8.429, 15.559], [4.204, 2.441, 20.762], [1.569, 9.437, 17.046], [6.337, 8.263, 18.603], [9.195, 7.784, 18.692], [6.733, 9.486, 20.849], [7.075, 0.827, 18.929], [8.412, 2.474, 24.531], [5.6, 5.973, 24.464], [0.352, 2.471, 24.474], [2.84, 4.22, 22.714], [4.166, 9.223, 17.547], [3.099, 9.038, 14.791], [8.362, 0.656, 15.488], [10.38, 8.708, 17.417], [7.514, 2.306, 16.757], [4.018, 7.523, 14.106], [8.26, 2.676, 18.569], [5.631, 2.108, 17.106], [7.538, 1.74, 13.859], [4.757, 7.746, 12.491], [9.857, 2.468, 17.23], [5.843, 9.093, 16.776], [4.488, 1.487, 18.506], [9.847, 10.324, 18.294], [2.057, 7.166, 13.354], [8.837, 4.343, 18.966], [0.846, 2.274, 16.189], [4.018, 5.711, 14.639], [1.89, 0.699, 19.109], [7.794, 9.409, 16.934], [1.149, 7.681, 18.715], [6.35, 3.425, 18.557], [6.026, 7.38, 10.786], [5.736, 0.425, 16.16], [1.482, 9.321, 20.806]]}, "structure_after_r2SCAN": {"cell_angstrom": [10.5, 10.5, 30.0], "elements": "Si Si O O O O O Si O O Si O O O Si O O O Si O O Si Si O O O O Si O O O O Si O Si O Si O Si O O O O O Si O Si Si Si O O Si Si O O O O O O Si O O O O O Si O Si Si O Si O O O O Hf O Hf Hf Hf O O O O O O Hf Hf Hf O O O Hf Hf Hf O O O O O Hf O O O O Hf Hf O O Hf O Hf O O O Hf Hf O O O Hf Hf O O Hf O Hf Hf O Hf O Hf O O O O O O O O O O O O O O Ca Ta O Ta Ta Ta O O O Ta O O O O Ta O O O O O Ca O O", "tags": "0001110101000000110010010001101100011110110111111000000001011011000101102221221221121121121221121121222211112222121212121211112221221111111122221111111111111111111111111", "positions_angstrom": [[7.484, 8.54, 6.433], [7.099, 0.85, 6.422], [1.597, 6.34, 6.091], [5.652, 0.512, 12.305], [5.54, 4.736, 12.277], [8.315, 0.326, 11.744], [4.735, 9.194, 9.1], [1.791, 9.945, 11.57], [6.748, 2.186, 5.556], [0.886, 0.568, 10.83], [2.865, 2.581, 6.558], [6.34, 3.605, 7.666], [8.898, 7.745, 6.48], [1.711, 3.65, 6.122], [1.023, 4.974, 6.733], [5.766, 0.5, 7.322], [2.814, 4.919, 12.278], [8.193, 4.731, 12.139], [5.43, 6.338, 6.197], [4.28, 2.982, 5.918], [6.888, 2.567, 11.402], [6.027, 9.98, 8.572], [9.657, 0.68, 8.252], [10.005, 2.813, 11.612], [5.428, 6.012, 7.812], [2.886, 7.628, 8.048], [1.308, 4.886, 8.335], [4.091, 4.063, 11.92], [1.448, 6.416, 10.677], [9.919, 5.189, 6.541], [6.798, 0.126, 9.791], [0.21, 5.214, 12.647], [6.574, 5.019, 8.449], [10.076, 2.051, 9.046], [5.82, 3.424, 6.125], [1.752, 2.917, 10.354], [7.14, 1.253, 12.409], [4.004, 2.6, 12.618], [1.594, 5.974, 12.272], [6.456, 7.503, 5.767], [3.954, 1.329, 10.323], [9.884, 4.953, 10.15], [7.07, 8.876, 7.982], [0.867, 9.258, 12.673], [6.842, 4.147, 11.497], [6.622, 4.932, 10.047], [9.713, 4.412, 11.672], [4.212, 1.112, 11.938], [8.122, 9.858, 10.456], [3.097, 2.569, 8.158], [2.08, 8.963, 5.962], [1.762, 10.338, 6.792], [2.645, 7.499, 6.443], [8.332, 1.097, 7.442], [2.472, 10.2, 8.236], [7.482, 9.965, 5.622], [10.321, 6.966, 8.492], [2.489, 8.947, 10.449], [4.007, 6.961, 5.754], [0.548, 5.84, 9.448], [3.016, 0.145, 12.406], [2.395, 1.121, 6.038], [9.322, 10.041, 9.347], [4.108, 3.897, 10.284], [0.201, 0.15, 7.122], [9.241, 6.435, 7.37], [7.943, 5.784, 8.062], [0.389, 2.052, 10.475], [3.154, 8.936, 8.97], [7.815, 8.357, 10.817], [3.216, 2.654, 9.729], [5.884, 4.93, 5.469], [5.445, 3.763, 22.456], [5.447, 7.264, 22.449], [7.973, 0.27, 22.65], [7.931, 9.041, 19.094], [7.97, 7.268, 22.647], [4.188, 0.263, 24.033], [2.643, 2.145, 19.274], [9.438, 3.766, 24.045], [2.718, 7.26, 22.64], [4.71, 2.895, 16.0], [3.563, 6.923, 19.501], [0.198, 0.276, 22.452], [2.372, 2.165, 17.084], [9.321, 9.042, 20.62], [4.19, 3.761, 24.039], [2.333, 5.42, 18.92], [1.231, 8.935, 14.61], [5.478, 2.015, 24.413], [1.16, 3.698, 18.925], [0.194, 3.763, 22.462], [9.439, 7.266, 24.034], [10.312, 7.153, 20.415], [5.303, 7.429, 20.311], [3.039, 2.009, 24.468], [4.176, 9.301, 20.18], [6.706, 2.084, 20.85], [0.23, 9.018, 24.396], [2.492, 5.314, 16.955], [1.607, 9.014, 22.929], [0.196, 7.262, 22.451], [2.722, 0.266, 22.643], [3.04, 9.011, 24.454], [6.081, 5.543, 20.662], [0.218, 0.104, 20.313], [5.453, 3.638, 20.312], [0.572, 0.345, 15.115], [8.289, 5.521, 24.467], [9.442, 0.267, 24.037], [5.449, 0.273, 22.454], [1.603, 2.013, 22.942], [1.296, 3.297, 14.975], [5.478, 9.014, 24.401], [1.292, 1.993, 20.838], [6.855, 5.516, 22.938], [3.07, 4.029, 15.686], [7.97, 3.767, 22.659], [1.327, 5.526, 20.758], [3.04, 5.516, 24.465], [2.644, 8.823, 18.862], [6.857, 9.018, 22.937], [9.31, 5.529, 20.779], [5.594, 7.555, 15.278], [5.418, 0.411, 20.307], [3.766, 4.027, 19.229], [4.187, 7.261, 24.028], [1.602, 5.511, 22.941], [8.291, 9.017, 24.465], [10.263, 3.821, 20.375], [0.229, 5.518, 24.413], [6.854, 2.017, 22.944], [9.395, 1.673, 19.949], [10.088, 8.093, 15.46], [4.113, 1.986, 20.696], [1.517, 8.937, 16.951], [6.294, 7.818, 18.557], [9.123, 7.359, 18.626], [6.642, 9.033, 20.796], [7.004, 0.377, 18.878], [8.291, 2.016, 24.472], [5.478, 5.515, 24.405], [0.23, 2.013, 24.416], [2.719, 3.762, 22.656], [4.134, 8.757, 17.504], [3.183, 8.778, 14.799], [8.315, 0.239, 15.395], [10.282, 8.283, 17.338], [7.472, 1.825, 16.716], [4.027, 7.238, 14.125], [8.218, 2.244, 18.505], [5.582, 1.678, 17.061], [7.542, 1.563, 13.885], [4.688, 7.542, 12.487], [9.825, 2.064, 17.182], [5.824, 8.668, 16.755], [4.43, 1.043, 18.44], [9.831, 9.885, 18.269], [1.975, 7.013, 13.453], [8.778, 3.914, 18.893], [0.816, 1.913, 16.122], [3.926, 5.389, 14.575], [1.832, 0.248, 19.033], [7.785, 8.995, 16.903], [1.064, 7.223, 18.63], [6.292, 2.979, 18.495], [6.047, 7.26, 10.848], [5.7, -0.019, 16.11], [1.392, 8.867, 20.728]]}, "run_times": ["melt and quench of 2 cells with the learned potential PET-MAD, 64 runs (169 atoms): 2,121 to 4,996 s each on 4 vCPUs (AMD EPYC, Intel Xeon).", "r²SCAN relaxation, 128 runs (169 atoms): 104 to 1,045 s each on 16 vCPUs (AMD EPYC, Intel Xeon).", "HSE06 single point, 4 runs (169 atoms): 406 to 755 s each on 16 vCPUs (AMD EPYC)."]}